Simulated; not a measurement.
{"formula": "RbAgNiCl6", "space_group": "P312", "property": "refractive index and optical absorption", "method": {"name": "r²SCAN+U+rVV10 by independent particles, moved to HSE06's gap, without excitons, local fields, phonons or spin–orbit coupling", "program": "dft", "known_error": "We have no test on magnets, and in our tests on 54 other crystals with direct gaps over 1.2 eV, it missed the refractive index measured below the gap by 3% on average."}, "notes": ["The onsets share the error of HSE06's gap. In our tests on 44 magnetic insulators of 3d metals, HSE06 missed the measured gap, mostly an edge of absorption, by 0.7 eV on average, and was usually too wide.", "The remaining notes are on the crystal's structure and ground state.", "r²SCAN+U+rVV10 can choose the wrong magnetic order, or give one to a crystal that really has none."], "caution": "Some of these results are doubtful; see the notes after them.", "structure": {"cell": {"a": 6.313, "c": 7.306}, "sites": [["Rb", "1a", 0, 0, 0], ["Ag", "1d", "1/3", "2/3", 0.5], ["Ni", "1f", "2/3", "1/3", 0.5], ["Cl", "6l", 0.3724, 0.0121, 0.6911]], "relaxed_in": "r²SCAN+U+rVV10 (U = 2.4 eV on Ni)", "starting_structure": "a calculated one from the Alexandria database"}, "values": {"refractive_index_at_long_wavelengths": 2.13, "electronic_permittivity": 4.54, "refractive_index_at_589_nm": 2.33, "refractive_index_at_589_nm_by_polarisation": {"across c": 2.66, "along c": 1.49}, "birefringence_at_long_wavelengths": 0.219, "birefringence_at_589_nm": 1.168, "abbe_number": null, "onset_of_direct_absorption_at_1_per_μm_eV": 1.63, "onset_above_band_gap_eV": 0.22, "onset_of_direct_absorption_at_10_per_μm_eV": 1.91, "direct_absorption_at_589_nm_per_μm": 26, "efficiency_of_an_ideal_solar_cell_0.5_μm_thick_by_direct_absorption_percent": 21.4}, "ground_state": {"method": "r²SCAN+U+rVV10", "program": "dft", "energy_above_hull_meV_per_atom": 100, "magnetic_order": "antiferromagnetic"}, "notes_on_the_results": {"notes": ["Every transition is moved up by 0.80 eV, which makes the least direct gap 1.41 eV, as in HSE06. That is also its band gap, to within 0.02 eV.", "The transition across r²SCAN+U+rVV10's least direct gap is forbidden or nearly so: its Kane energy 2|p|²/m is under 0.01 eV. No transition at that point up to 3.0 eV higher has a mean Kane energy of 1 eV.", "Some polarisation reaches 1 per μm at 1.60 eV, but from 1.68 to 1.87 eV none does, and only at 1.88 eV do they all. By axis, it is first reached at 1.87 eV across c and 1.60 eV along c. In between, the strongest absorption falls back to 0.17 per μm, at 1.84 eV.", "Up to 8 eV, the mean ε₂, smoothed by 0.1 eV, has 6 peaks, of which the lowest in energy and the most prominent are 6.2 at 2.1 eV, 6.8 at 2.9 eV, 1.6 at 4.3 eV and 1.1 at 5.6 eV.", "Light of 589 nm lies above the direct gap, so the index there is the real part of a complex one, which we haven't tested and which can change fast with the wavelength. The mean index doesn't rise from 656 nm to 486, where it is 3.42 and 1.88, so it has no Abbe number.", "Sunlight (AM1.5G) offers 32.8 mA/cm² above the band gap of 1.40 eV, of which a film 500 nm thick on a mirror, with no reflection at its front, absorbs 21.2. With only the radiative loss of a perfect absorber with that gap, a film's efficiency would be 21.4%. That is as uncertain as the absorption near the edge.", "The shift exceeds the gap that it corrects, so the strength of the absorption near the edge is uncertain. Where that absorption is strong, the index is uncertain too, even at long wavelengths. In a magnet one shift for all transitions is crude, and those within an ion's own shell, which colour many such crystals, are missing.", "A weaker band lies below the main absorption, and the onset at 1 per μm may be either's.", "The remaining notes are on the crystal's structure and ground state.", "The crystal has moments on Ag, which has no U, and in our tests on such compounds the gap in r²SCAN+U+rVV10 was typically a third of HSE06's."]}, "run_times": {"this_property": ["HSE06 single point with band energies (18 atoms, 32 k-points, bands at 3 k-points, spin-polarised): 2.6 min on 16 vCPUs (Intel Xeon).", "r²SCAN+U+rVV10 single point with independent-particle optics (18 atoms, 96 k-points, 188 bands, k·p interpolation between the k-points, spin-polarised): 1.9 min on 16 vCPUs (Intel Xeon).", "r²SCAN+U+rVV10 single point with independent-particle optics (18 atoms, 96 k-points, 1 k-point for the optics, 38 empty bands, spin-polarised): 87 s on 16 vCPUs (Intel Xeon).", "Together these used 95 vCPU-minutes."]}}